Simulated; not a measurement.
{"formula": "KAlP4O12", "space_group": "C2/m", "property": "Seebeck coefficient against doping and temperature", "of": {"carriers": "holes"}, "method": {"name": "Boltzmann equation at a constant relaxation time, on HSE06's bands with spin–orbit coupling, as our own script fitted them to its levels and r²SCAN's", "program": "The DFT code and BoltzTraP2 26.3.1", "known_error": "In our only tests with gaps over 1 eV in r²SCAN, on three oxides and TiCoSb, whose gaps reach 2.2 eV, it fell short of all 14 measured coefficients, typically by a third. Our checks add no k-points between the lines that a note describes, so a value can occasionally be off by several times what they show, above all where many bands cross near an edge, as in a supercell."}, "notes": ["Each mass is that of one parabolic band with as many holes and the same conductivity or Seebeck coefficient.", "The values without an axis are for grains of all orientations side by side. In so low a symmetry the axes are the conductivity's principal ones, which are found anew at each doping and temperature.", "While one sign of carrier conducts, the coefficient depends on how the relaxation time changes with energy, and not on its length. The second set of values has scattering in proportion to the density of states, which in doped crystals missed measurements by more, nearly always falling short, and sometimes had the wrong sign.", "The highest power factor is sought among the dopings of 10¹⁷ to 10²¹ per cm³ that give the coefficient the carriers' own sign, and leave the Fermi level within 0.5 eV of the gap.", "Doping only moves the Fermi level in the static crystal's bands, which is crude at 10²¹ per cm³. Phonon drag and polarons are left out, and whether the crystal can be so doped or so heated isn't calculated.", "The remaining notes are on the crystal's structure and ground state.", "The gap in r²SCAN is typically 20 to 30% too narrow, by our tests."], "caution": "Some of these results are doubtful; see the notes after them.", "structure": {"cell": {"a": 16.679, "b": 12.236, "c": 5.076, "beta": 100.49}, "sites": [["K", "4i", 0.0914, 0, 0.749], ["Al", "4e", 0.25, 0.25, 0], ["P", "8j", 0.0779, 0.2237, 0.1644], ["P", "8j", 0.1907, 0.3787, 0.4703], ["O", "4g", 0, 0.2862, 0], ["O", "4i", 0.3393, 0, 0.6005], ["O", "8j", 0.0546, 0.1224, 0.2854], ["O", "8j", 0.1073, 0.3155, 0.3885], ["O", "8j", 0.1405, 0.2168, 0.9858], ["O", "8j", 0.2198, 0.37, 0.7644], ["O", "8j", 0.2498, 0.3459, 0.2949]], "relaxed_in": "r²SCAN", "starting_structure": "a measured one from the Crystallography Open Database"}, "values": {"net_doping_per_cm3": [1e+18, 1e+19, 1e+20, 1e+21], "seebeck_coefficient_microvolt_per_K": {"300 K": [693, 495, 296, 100], "600 K": [745, 546, 348, 149], "900 K": [774, 576, 377, 178]}, "seebeck_coefficient_with_scattering_by_density_of_states_microvolt_per_K": {"300 K": [691, 493, 295, 99], "600 K": [740, 542, 343, 143], "900 K": [771, 573, 374, 176]}, "seebeck_coefficient_by_axis_microvolt_per_K": {"best conducting": {"300 K": [709, 510, 312, 111], "600 K": [753, 554, 356, 154], "900 K": [779, 580, 382, 181]}, "second": {"300 K": [644, 445, 245, 45], "600 K": [707, 509, 310, 120], "900 K": [751, 553, 355, 162]}, "third": {"300 K": [663, 464, 264, 61], "600 K": [718, 520, 321, 126], "900 K": [754, 556, 358, 161]}}, "conductivity_over_relaxation_time_1e18_per_ohm_m_s": {"300 K": [0.0025, 0.025, 0.25, 2.0], "600 K": [0.0018, 0.018, 0.18, 1.6], "900 K": [0.0014, 0.014, 0.14, 1.2]}, "conductivity_over_relaxation_time_by_axis_1e18_per_ohm_m_s": {"best conducting": {"300 K": [0.0055, 0.055, 0.55, 5.0], "600 K": [0.0044, 0.044, 0.43, 3.9], "900 K": [0.0035, 0.035, 0.34, 3.1]}, "second": {"300 K": [0.0013, 0.013, 0.12, 0.62], "600 K": [0.00064, 0.0064, 0.062, 0.45], "900 K": [0.00043, 0.0043, 0.042, 0.34]}, "third": {"300 K": [0.00077, 0.0076, 0.073, 0.45], "600 K": [0.00043, 0.0043, 0.042, 0.32], "900 K": [0.0003, 0.003, 0.029, 0.25]}}, "fermi_level_below_the_valence_band_top_eV": {"300 K": [-0.16, -0.1, -0.04, 0.04], "600 K": [-0.36, -0.25, -0.12, 0.01], "900 K": [-0.58, -0.4, -0.22, -0.03]}, "conductivity_mass_in_electron_masses": {"300 K": [11, 11, 11, 14], "600 K": [16, 16, 16, 18], "900 K": [20, 20, 20, 23]}, "seebeck_mass_in_electron_masses": {"300 K": [4.7, 4.7, 4.6, 3.6], "600 K": [3.5, 3.5, 3.5, 3.0], "900 K": [2.9, 2.9, 2.9, 2.6]}, "highest_power_factor_over_relaxation_time_1e10_W_per_m_K2_s": {"300 K": 2.9, "600 K": 3.7, "900 K": 4.0}, "doping_at_that_power_factor_per_cm3": {"300 K": 4e+20, "600 K": 6e+20, "900 K": 8e+20}, "seebeck_coefficient_at_that_power_factor_microvolt_per_K": {"300 K": 187, "600 K": 192, "900 K": 195}, "gap_of_these_bands_eV": 7.26}, "ground_state": {"method": "r²SCAN", "program": "dft", "energy_above_hull_meV_per_atom": 0, "magnetic_order": "none"}, "notes_on_the_results": {"notes": ["The holes are so heavy that they may hop rather than move in bands, which the calculation assumes.", "The bands are r²SCAN's, corrected by a fit to HSE06's own levels at 36 k-points. Near the edges the fit misses a point that is left out of it by about 1 meV, on average.", "The bands have a gap of 7.26 eV, against a gap of 6.16 eV in r²SCAN with spin–orbit coupling.", "Within 0.3 eV of their top, the valence bands have maxima at Γ (one valley), at the zone-boundary point k = (1, 0, 0) (one valley, 0.10 eV lower) and at the zone-boundary point k = (0, 0, 0.5) (one valley, 0.30 eV lower). Here k is in the reciprocal axes of the conventional cell. Valleys with a barrier of under 15 meV between them count as one. Where two bands cross, the interpolation can make the crossing look like a valley.", "The sums count the calculated bands' states within 1.2 eV of the band edges, with BoltzTraP2's limit on the Fermi function's argument (fd._FD_XMAX) set to 60. For the second set, our script finds the mean squared velocity at each energy in bins of 0.005 meV, on up to eight randomly shifted k-meshes.", "BoltzTraP2 interpolated the bands from 315 k-points that symmetry leaves distinct, and misses further points near the edges by about 1 meV. The crystal's lattice planes lie up to 9.8 Å apart, so each k-point near a band edge was put on a line of 12 across the zone, at right angles to those planes. As a check, the sums were repeated with lines of half as many, with other random shifts. That changes the given tables of Seebeck coefficients and conductivities by 1% or less, with a coefficient's size taken as at least 86 μV/K and at most 500."]}, "run_times": {"this_property": ["r²SCAN+SOC single point with band energies, 4 runs (36 atoms, 24 k-points): from 11 s (bands at 5 k-points) to 1.8 min (bands at 66 k-points) on 16 vCPUs, summing to 3.5 min.", "Gaussian-process model of a hybrid's correction to the bands, 3 runs: 1 s each on 4 vCPUs (AMD EPYC), summing to 3 s.", "HSE06+SOC single point with band energies, 5 runs (36 atoms, 12 k-points, bands at 6 k-points, light settings): 1.7 to 2.3 min each on 32 vCPUs (Intel Xeon), summing to 11 min.", "r²SCAN+SOC single point with band energies, 4 runs (36 atoms, 24 k-points): from 1.9 min (bands at 61 k-points) to 8.2 min (bands at 62 k-points) on 16 vCPUs (Intel Xeon), summing to 15 min.", "BoltzTraP2, band interpolation and Boltzmann transport, 2 runs (36 atoms, 14 bands): 12 s (315 irreducible k-points) and 14 s (148 irreducible k-points) on 4 vCPUs (AMD EPYC).", "BoltzTraP2, band interpolation and search for valleys (36 atoms, 14 bands, 75 irreducible k-points): 2 s on 4 vCPUs (AMD EPYC).", "Together these used 11 vCPU-hours."]}}